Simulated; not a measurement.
{"formula": "SbO2", "space_group": "Pna2_1", "property": "relaxed structure and ground state", "method": {"name": "RPBE", "program": "dft", "in_general": "The crystal is relaxed with density functional theory in a plane-wave PAW code, using RPBE, a GGA functional, with spin. DFT starts from a learned potential's guess (PET-MAD or PET-OMat) where that lies near the starting structure, and from the starting structure too where the guess goes far. A few collinear magnetic orders are tried wherever a moment survives, and the relaxation keeps the starting symmetry unless such an order lowers it. All this is at 0 K, for perfectly ordered crystals, without zero-point energy, spin–orbit coupling, a Hubbard U or long-range dispersion forces.", "caveats": ["This is the usual orthorhombic Sb₂O₄. An early report has it as cubic."]}, "structure": {"cell": {"a": 5.635, "b": 4.965, "c": 12.108}, "sites": [["Sb", "4a", 0.0097, 0.0446, 0], ["Sb", "4a", 0.1379, 0.5005, 0.2495], ["O", "4a", 0.0895, 0.7755, 0.8093], ["O", "4a", 0.1647, 0.6665, 0.4058], ["O", "4a", 0.1222, 0.2676, 0.6898], ["O", "4a", 0.1773, 0.3364, 0.0948]], "relaxed_in": "RPBE", "starting_structure": "a measured one from the Crystallography Open Database", "before_relaxation": {"space_group": "Pna2_1", "cell": {"a": 5.434, "b": 4.809, "c": 11.779}, "sites": [["Sb", "4a", 0.0225, 0.0358, 0], ["Sb", "4a", 0.1273, 0.5008, 0.2483], ["O", "4a", 0.0822, 0.7979, 0.8052], ["O", "4a", 0.1482, 0.668, 0.4076], ["O", "4a", 0.1512, 0.2946, 0.6912], ["O", "4a", 0.1825, 0.3428, 0.0952]]}}, "values": {"volume_Å3_per_atom": 14.12, "density_g_per_cm3": 6.03, "formation_energy_eV_per_atom": -1.143, "band_gap_eV": 1.8, "least_direct_gap_eV": 1.8, "magnetic_order": "none"}, "measured": ["Measured at an unlisted temperature: a = 5.434 Å, b = 4.809 Å and c = 11.779 Å (Amador et al., Inorganic Chemistry, 1988; COD 9012516). The relaxed volume is 10.1% larger. In the measured cell, the relaxed fractional coordinates put every atom within 0.21 Å of its measured place."], "notes_on_the_results": {"notes": ["Relaxed SbO₂: space group Pna2_1, 24 atoms in the primitive cell, 14.12 Å³ per atom, 6.03 g/cm³", "Neighbours: Sb1 has 6 O (4 at 2.08 to 2.28 and 2 at 2.71 to 2.87 Å) [1 more O at 3.39 Å]. Sb2 has 6 O at 2.00 to 2.07 Å [SbO₆ octahedron, angles 81 to 99°]. O1 has 3 Sb (1 at 2.01, 1 at 2.03 and 1 at 2.71 Å, the nearest two 137° apart). O2 has 3 Sb (1 at 2.07, 1 at 2.08 and 1 at 2.24 Å). O3 has 3 Sb (1 at 2.00, 1 at 2.03 and 1 at 2.87 Å, the nearest two 137° apart). O4 has 3 Sb (1 at 2.05, 1 at 2.08 and 1 at 2.28 Å). The shortest Sb–Sb distance is 3.48 Å.", "Formation energy: −1.143 eV per atom, from rhombohedral Sb (space group R-3m) and O₂ molecules.", "Magnetism: no moments survive from a start with parallel spins.", "Band gap (RPBE): 1.80 eV, direct, at a point near k = (0, 0, 0.22). The valence bands are as high at a point near k = (0, 0.14, 0), to within 0.01 eV. Here k is in the reciprocal axes of the conventional cell."]}, "run_times": {"this_calculation": ["RPBE single point, 2 runs (24 atoms): 19 s (32 k-points, spin-polarised) and 37 s (120 k-points) on 4 vCPUs (AMD EPYC).", "RPBE relaxation (24 atoms, 32 k-points, 9 steps): 52 s on 4 vCPUs (Intel Xeon).", "RPBE single point with band energies (24 atoms, 24 k-points, bands at 71 k-points): 12 s on 16 vCPUs (AMD EPYC).", "RPBE single point with band energies, 2 runs (24 atoms, 24 k-points): 13 s (bands at 8 k-points) and 17 s (bands at 21 k-points) on 4 vCPUs (AMD EPYC).", "Together these used 12 vCPU-minutes."]}}